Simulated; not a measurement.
{"formula": "Rb3Sc3PaS8", "space_group": "R-3m", "property": "refractive index and optical absorption", "method": {"name": "r²SCAN+rVV10 by independent particles, moved to HSE06's gap, without excitons, local fields, phonons or spin–orbit coupling", "program": "dft"}, "notes": ["The remaining notes are on the crystal's structure and ground state.", "Few compounds of Pa have been made, so a missing competing phase is likelier than usual.", "A partly filled 5f shell has several states in r²SCAN, and a calculation can end in one that is up to 0.1 eV per atom above the lowest, with another gap and another ranking of the magnetic orders.", "r²SCAN puts the filled 5f levels of protactinium too high and the empty ones too low, so the real gap may be much wider than r²SCAN's.", "With spin–orbit coupling a gap in r²SCAN+rVV10 is usually too narrow, so it needn't be nearer the real one than the gap without.", "r²SCAN+rVV10 can choose the wrong magnetic order, or give one to a crystal that really has none."], "caution": "Some of these results are doubtful; see the notes after them.", "values": {"refractive_index_at_589_nm": null, "onset_of_direct_absorption_at_1_per_μm_eV": null}, "structure": {"cell": {"a": 7.701, "c": 22.998}, "sites": [["Rb", "9d", 0.5, 0, 0.5], ["Sc", "9e", 0.5, 0, 0], ["Pa", "3a", 0, 0, 0], ["S", "6c", 0, 0, 0.2728], ["S", "18h", 0.1603, 0.8397, 0.6042]], "relaxed_in": "r²SCAN+rVV10", "starting_structure": "a calculated one from the Alexandria database"}, "ground_state": {"method": "r²SCAN+rVV10", "program": "dft", "energy_above_hull_meV_per_atom": 13, "magnetic_order": "ferromagnetic", "kind_of_order_is_decided_in_this_method": false}, "notes_on_the_results": {"notes": ["The unshifted direct gap is under 0.15 eV. The dipoles grow as one over that gap, and a shift doesn't shrink them, so the absorption near the edge can be far too high. So none of the figures in these notes is given as a value.", "Optical spectrum by independent particles, in the DFT code with r²SCAN+rVV10, without excitons, local fields, phonons or spin–orbit coupling. Every transition is moved up by 1.30 eV, which makes the least direct gap 1.44 eV, as in HSE06. That is also its band gap, to within 0.02 eV.", "The transition across r²SCAN+rVV10's least direct gap, at Γ, is forbidden or nearly so: its Kane energy 2|p|²/m is under 0.01 eV. The first one at that point whose mean Kane energy is 1 eV or more lies 2.71 eV higher.", "Averaged over polarisations, absorption reaches 1 per μm (10⁴ cm⁻¹) at 1.56 eV, which is 0.13 eV above the band gap of 1.43 eV, and 10 per μm at 1.88 eV. At 589 nm (2.10 eV) it is 1.6 per μm.", "Some polarisation reaches 1 per μm at 1.46 eV, and at 1.56 eV all of them do, a spread of 0.10 eV. By axis, it is first reached at 1.56 eV across c and 1.46 eV along c.", "Up to 8 eV, the mean ε₂, smoothed by 0.1 eV, has 5 peaks, of which the lowest in energy and the most prominent are 1.6 at 1.8 eV, 6.7 at 4.6 eV, 6.3 at 6.6 eV and 5.8 at 7.7 eV.", "With the ions held, the mean permittivity is 4.99 in the static limit, for a long-wave index of 2.23 and a birefringence of 0.212. At 589 nm the mean refractive index is 2.15 (2.17 across c and 2.12 along c), with a birefringence of 0.054. That photon's energy lies above the direct gap, so the index there is the real part of a complex one, and can change fast with the wavelength. The mean index doesn't rise from 656 nm to 486, where it is 2.25 and 2.10, so it has no Abbe number.", "Sunlight (AM1.5G) offers 31.5 mA/cm² above the band gap of 1.43 eV, of which a film 500 nm thick on a mirror, with no reflection at its front, absorbs 23.8. With only the radiative loss of a perfect absorber with that gap, the film's efficiency would be 24.7%.", "The shift exceeds the gap that it corrects, so the strength of the absorption near the edge is uncertain. In a magnet one shift for all transitions is crude, and those within an ion's own shell, which colour many such crystals, are missing. With Pa, spin–orbit coupling could lower the edge by anything from almost nothing to about 1.2 eV, and no value from this spectrum is corrected for that. If p, d or f levels of Pa form a band edge, spin–orbit coupling mixes them, which can brighten a weak or forbidden transition, though not one that parity forbids, and can shrink the spread between polarisations. r²SCAN+rVV10 misplaces the f levels of Pa, so the transitions from or to them are unreliable.", "The remaining notes are on the crystal's structure and ground state.", "The ground state's moments on protactinium are the spins alone, without the orbital moments that spin–orbit coupling brings. The real moments on protactinium, and their order, may be quite different, or they may vanish.", "The magnetic order is undecided, since the lowest states are too close to rank with confidence. The spins lie 7.7 Å or more apart and hardly couple, so they would be paramagnetic at all but the lowest temperatures."], "on_the_method": {"known_error": "Our tests don't cover a spectrum that fails its checks."}}, "run_times": {"this_property": ["HSE06 single point with band energies, 2 runs (15 atoms, 25 k-points, bands at 4 k-points, spin-polarised): 4.8 to 5.2 min each on 16 vCPUs (Intel Xeon).", "PBEsol+U single point, 6 runs (15 atoms, 2×2×2 k-mesh, spin-polarised): 21 s to 5.0 min each on 4 vCPUs (Intel Xeon), summing to 16 min.", "PBEsol+U search for the lowest filling of the orbitals (15 atoms, 2×2×2 k-mesh, spin-polarised, light settings): 20 s on 4 vCPUs (Intel Xeon).", "r²SCAN+rVV10 single point with independent-particle optics, 2 runs (15 atoms, 128 k-points, spin-polarised): 59 s (1 k-point for the optics, 47 empty bands) and 7.9 min (98 empty bands, k·p interpolation between the k-points) on 16 vCPUs (Intel Xeon).", "Together these used 6.1 vCPU-hours."]}}